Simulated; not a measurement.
{"formula": "Ba2V4Te3O18", "space_group": "C2/c", "property": "the paramagnet's gap, local moments and mass enhancement, from its d electrons' repulsion", "method": {"name": "DFT+DMFT, starting from the crystal as relaxed in r²SCAN", "program": "w2dynamics 1.1.5; Quantum ESPRESSO 7.5; TRIQS 4.0.2", "settings": {"double_counting": "following", "kelvin": 600, "anion_u": true}, "run_in": "r²SCAN+DMFT at 600 K", "by_quantity": ["band gap: r²SCAN+DMFT at 600 K, paramagnetic"], "in_general": "Dynamical mean-field theory solves open d shells' density–density repulsion by quantum Monte Carlo, without magnetic order, spin–orbit coupling or correlations between atoms. It starts from DFT, with a fixed U lowering anions' p levels. U is from linear response (±0.5 eV), and J 70% of the atom's. Gaps are mostly within 1 eV of measurement (Fe₂O₃'s is nearly doubled), γ within about threefold. Some Mott insulators stay metallic. Its bands are r²SCAN's, or PBEsol's if that loop fails, lets a d count run away or loses a high spin. In our tests its gaps on r²SCAN's and PBEsol's bands differed by up to about 0.8 eV, either way. On r²SCAN's its γ was lower in 9 of 10 metals, typically by 15%, and so further below measurement in 8. On r²SCAN's bands over a third of the high-spin oxides of Mn, Fe and Co didn't settle, and so got no values. On PBEsol's, the fluoride MnF₂'s gap is 2 to 4 eV too narrow. Quantum ESPRESSO gives the bands and U. TRIQS gives the orbitals and lattice sums, and w2dynamics the Monte Carlo, which TRIQS repeats. Our own scripts run the loop, fit the self-energy, and derive gaps, masses and γ.", "caveats": ["A broad band may give none, though it holds many states. The gap is found from a self-energy that is continued from imaginary frequencies, so gaps that differ by under about 0.4 eV may differ only by noise.", "Hund's coupling, the double counting and the use of a U on anions were chosen here to suit measured gaps, masses and heat capacities, perhaps including this crystal's."]}, "structure": {"cell": {"a": 19.897, "b": 5.672, "c": 14.824, "beta": 99.09}, "sites": [["Ba", "8f", 0.1648, 0.0761, 0.2937], ["V", "8f", 0.0169, 0.1014, 0.101], ["V", "8f", 0.2264, 0.0269, 0.0881], ["Te", "4e", 0, 0.635, 0.25], ["Te", "8f", 0.1102, 0.3965, 0.9681], ["O", "8f", 0.0264, 0.1814, 0.9822], ["O", "8f", 0.0442, 0.1438, 0.6848], ["O", "8f", 0.054, 0.2205, 0.3764], ["O", "8f", 0.0793, 0.278, 0.1483], ["O", "8f", 0.0909, 0.3157, 0.843], ["O", "8f", 0.167, 0.1209, 0.9872], ["O", "8f", 0.1962, 0.1863, 0.6443], ["O", "8f", 0.1942, 0.4258, 0.4359], ["O", "8f", 0.2371, 0.252, 0.1593]], "relaxed_in": "r²SCAN", "starting_structure": "a measured one from the Crystallography Open Database"}, "values": {"paramagnet's_state_by_DMFT_(insulator_semimetal_bad_metal_damped_metal_or_Fermi_liquid)": "insulator", "paramagnet's_gap_by_DMFT_in_eV": 3.4, "magnetic_ions'_share_of_the_states_at_the_poorer_edge_of_the_gap_by_DMFT_taken_as_0_if_there_is_no_gap_or_a_wide_band_sets_it_in_%": 0, "mass_enhancement_by_DMFT": null, "electronic_heat_capacity_coefficient_γ_by_DMFT_per_formula_unit_in_mJ/(mol_K²)": null, "paramagnet's_largest_lasting_local_moment_along_one_axis_by_DMFT_in_μB": 0.1, "largest_instantaneous_local_moment_along_one_axis_by_DMFT_in_μB": 1.47}, "notes_on_the_results": {"notes": ["DFT+DMFT of the paramagnet at 600 K, by w2dynamics and TRIQS on Quantum ESPRESSO's r²SCAN bands without spin (with a GGA's pseudopotentials). A fixed U, from linear response in other compounds, acts on the p shells: 8 eV on O and 2 eV on Te. The d shells have U from linear response in PBEsol and J at 70% of the free atom's: 5.5 and 0.64 eV for V1; 5.3 and 0.64 eV for V2.", "The paramagnet is an insulator, with a gap of 3.4 eV, where the bands have a gap of 3.3 eV. In their nearest 0.5 eV, the main bodies of states are 4% V1 d and 1% V2 d on the filled side and 64% V1 d and 10% V2 d on the empty one.", "V1's d shell holds 2.54 electrons with its share of the bonds (2.76 in the bands), and that number fluctuates by ±1.02. Electrons in each orbital, lowest level first: 0.46; 0.47; 0.48; 0.56; 0.57.", "V1's moment is 1.46 μB at any instant, as a root mean square along one axis, and 0.05 μB of that lasts rather than being screened. Its d states peak at about −4.5, +2.1 and +3.6 eV from the middle of the gap.", "V2's d shell holds 2.62 electrons with its share of the bonds (2.82 in the bands), and that number fluctuates by ±1.04. Electrons in each orbital, lowest level first: e 0.45; e 0.49; t₂ 0.52; t₂ 0.56; t₂ 0.60.", "V2's moment is 1.47 μB at any instant, as a root mean square along one axis, and 0.04 μB of that lasts rather than being screened. Its d states peak at about −4.5, +2.4, +3.2 and +4.0 eV from the middle of the gap. Peaks that lie over 1 eV away are rough, and may merge. A broad band may give none, though it holds many states. The gap is found from a self-energy that is continued from imaginary frequencies, so gaps that differ by under about 0.4 eV may differ only by noise."]}, "run_times": {"this_calculation": ["Quantum ESPRESSO, DFPT@PBEsol linear-response Hubbard U with its ground state, 2 runs (54 atoms, coarse k- and q-meshes): 2.1 h (1 perturbed atom) and 5.7 h (2 perturbed atoms) on 16 vCPUs (AMD EPYC)."]}}